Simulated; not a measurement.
{"formula": "Ca2CuFeO3S", "space_group": "P4/nmm", "property": "phonon spectrum", "method": {"name": "harmonic phonons by finite displacements in r²SCAN", "program": "Our DFT code for the forces and phonopy 4.13 for the interpolation, with our own scripts for the force constants and sums", "known_error": "In our tests of r²SCAN, 11 of 136 crystals with a measured structure had an imaginary mode, and in 7 crystals whose lowest mode was at 20i to 73i cm⁻¹, VASP's lay within 9 cm⁻¹ of it."}, "notes": ["The force constants are from frozen waves at 6 distinct wavevectors, on a superlattice that is at least 7 Å across.", "Its magnetic state has less symmetry than its space group, as has any distortion that comes with it, which can split modes, and where it makes two kinds of one named point, the softer is listed.", "The LO–TO splitting is from Born charges and ε∞ found by perturbation theory in our DFT code with PBEsol+U, on the crystal as relaxed in PBEsol+U, with a U of 3.5 eV on Fe, so the longitudinal modes and the highest frequency are less sure than the rest.", "The optical frequencies at Γ are without the shift of the longitudinal modes.", "The zone's boundary is listed only where a wave doubles the cell.", "The dispersion's lines are in the reciprocal axes of the conventional cell, and run from Γ up to the wave that doubles the primitive cell. A point with * is interpolated, which is least sure for the lowest branches, and can make a real mode imaginary. At ζ = 0 the longitudinal modes have their shift for that direction. On a superlattice under 10 Å across, a low mode with * can be off by half or more, as one was in our test of HfVGe. The moments make some equivalent directions unlike. Each line is only one of those, and its indices don't say which.", "A negative frequency is an imaginary one.", "The remaining notes are on the crystal's structure and ground state.", "r²SCAN can choose the wrong magnetic order, or give one to a crystal that really has none."], "caution": "Some of these results are doubtful; see the notes after them.", "values": {"has_imaginary_modes": true, "most_imaginary_frequency_cm-1": -91, "most_imaginary_at": "M", "highest_frequency_cm-1": 738, "optical_frequencies_at_gamma_cm-1": [53, 54, 64, 65, 66, 66, 89, 90, 90, 95, 106, 106, 141, 141, 142, 171, 171, 187, 187, 188, 224, 224, 226, 234, 234, 237, 238, 241, 252, 253, 269, 286, 307, 307, 308, 308, 310, 403, 467, 627, 627, 627, 627, 672, 672], "highest_longitudinal_frequency_at_gamma_cm-1": 737, "frequencies_at_zone_boundary_cm-1": {"M": [-91, -91, 68, 70, 72, 72, 76, 76, 103, 104, 109, 109, 122, 122, 167, 167, 172, 172, 201, 201, 205, 205, 215, 215, 251, 251, 251, 251, 268, 268, 284, 284, 318, 318, 342, 343, 379, 379, 390, 390, 471, 471, 501, 501, 590, 591, 709, 709], "A": [-90, -90, 68, 69, 72, 72, 77, 77, 104, 104, 109, 109, 123, 123, 166, 166, 172, 172, 201, 201, 206, 206, 212, 212, 250, 250, 256, 256, 268, 268, 281, 281, 318, 318, 342, 342, 379, 379, 390, 390, 471, 471, 501, 501, 590, 590, 709, 709], "Z": [36, 36, 36, 36, 61, 61, 62, 66, 70, 70, 90, 92, 93, 100, 100, 144, 152, 152, 159, 159, 192, 192, 214, 221, 221, 236, 236, 237, 237, 238, 252, 253, 259, 270, 302, 305, 307, 308, 308, 308, 467, 469, 627, 627, 627, 627, 672, 738], "R": [68, 68, 77, 77, 85, 85, 98, 98, 104, 104, 145, 145, 157, 157, 158, 158, 165, 165, 196, 196, 196, 196, 226, 226, 233, 233, 244, 244, 261, 261, 289, 289, 321, 321, 342, 342, 356, 356, 360, 360, 441, 441, 593, 593, 611, 611, 659, 659], "X": [72, 72, 77, 77, 81, 81, 97, 97, 104, 104, 148, 148, 157, 157, 158, 158, 165, 165, 196, 196, 196, 196, 220, 220, 233, 233, 244, 244, 267, 267, 287, 287, 321, 321, 342, 342, 356, 356, 360, 360, 441, 441, 593, 593, 611, 611, 659, 659]}, "dispersion_cm-1": {"(ζ, 0, 0)": {"ζ = 0": [0, 0, 0, 53, 57, 64, 66, 66, 89, 90, 90, 95, 105, 106, 114, 141, 141, 142, 171, 187, 187, 188, 192, 224, 226, 231, 234, 234, 237, 238, 241, 252, 253, 269, 286, 307, 308, 308, 310, 394, 403, 467, 627, 627, 627, 671, 672, 672], "ζ = 1/4*": [55, 55, 69, 73, 82, 86, 88, 93, 93, 103, 106, 128, 131, 134, 138, 151, 153, 177, 182, 190, 191, 200, 202, 223, 226, 228, 238, 241, 248, 261, 265, 273, 277, 285, 304, 306, 331, 331, 382, 396, 406, 420, 586, 620, 620, 633, 671, 682], "ζ = 1/2": [72, 72, 77, 77, 81, 81, 97, 97, 104, 104, 148, 148, 157, 157, 158, 158, 165, 165, 196, 196, 196, 196, 220, 220, 233, 233, 244, 244, 267, 267, 287, 287, 321, 321, 342, 342, 356, 356, 360, 360, 441, 441, 593, 593, 611, 611, 659, 659]}, "(ζ, ζ, 0)": {"ζ = 0": [0, 0, 0, 53, 57, 64, 66, 66, 89, 90, 90, 95, 105, 106, 114, 141, 141, 142, 171, 187, 187, 188, 192, 224, 226, 231, 234, 234, 237, 238, 241, 252, 253, 269, 286, 307, 308, 308, 310, 394, 403, 467, 627, 627, 627, 671, 672, 672], "ζ = 1/4*": [59, 65, 66, 74, 75, 88, 92, 93, 94, 100, 107, 122, 131, 132, 136, 161, 185, 191, 196, 202, 211, 212, 217, 220, 234, 242, 243, 246, 255, 260, 276, 283, 288, 303, 305, 311, 320, 337, 367, 384, 449, 461, 558, 558, 589, 621, 699, 703], "ζ = 1/2": [-91, -91, 68, 70, 72, 72, 76, 76, 103, 104, 109, 109, 122, 122, 167, 167, 172, 172, 201, 201, 205, 205, 215, 215, 251, 251, 251, 251, 268, 268, 284, 284, 318, 318, 342, 343, 379, 379, 390, 390, 471, 471, 501, 501, 590, 591, 709, 709]}, "(0, 0, ζ)": {"ζ = 0": [0, 0, 0, 53, 54, 64, 65, 66, 66, 89, 90, 90, 98, 105, 106, 141, 141, 142, 171, 171, 187, 187, 214, 224, 224, 226, 234, 234, 237, 238, 252, 253, 268, 277, 286, 307, 307, 308, 308, 310, 466, 467, 627, 627, 627, 627, 672, 737], "ζ = 1/4*": [19, 19, 33, 49, 49, 61, 62, 69, 69, 88, 90, 90, 91, 103, 103, 143, 145, 145, 166, 166, 190, 190, 214, 222, 222, 231, 235, 235, 237, 238, 252, 253, 265, 271, 295, 307, 307, 308, 308, 309, 466, 468, 627, 627, 627, 627, 672, 738], "ζ = 1/2": [36, 36, 36, 36, 61, 61, 62, 66, 70, 70, 90, 92, 93, 100, 100, 144, 152, 152, 159, 159, 192, 192, 214, 221, 221, 236, 236, 237, 237, 238, 252, 253, 259, 270, 302, 305, 307, 308, 308, 308, 467, 469, 627, 627, 627, 627, 672, 738]}}, "density_of_states": {"bin_width_cm-1": 40, "percent_of_modes": [0, 10, 13, 8, 9, 14, 11, 7, 6, 4, 2, 2, 2, 1, 3, 3, 1, 3, 0], "percent_imaginary": 0.6}, "mean_frequency_cm-1": null, "zero_point_energy_meV_per_atom": null, "vibrational_entropy_J_per_K_mol_atoms": null, "isochoric_heat_capacity_J_per_K_mol_atoms": null}, "structure": {"origin_choice": 2, "cell": {"a": 3.8, "c": 14.951}, "sites": [["Ca", "2c", 0.25, 0.25, 0.1894], ["Ca", "2c", 0.25, 0.25, 0.4137], ["Cu", "2a", 0.75, 0.25, 0], ["Fe", "2c", 0.25, 0.25, 0.6893], ["O", "2c", 0.25, 0.25, 0.5629], ["O", "4f", 0.75, 0.25, 0.2877], ["S", "2c", 0.25, 0.25, 0.9027]], "relaxed_in": "r²SCAN", "starting_structure": "a calculated one from the Materials Project"}, "ground_state": {"method": "r²SCAN", "program": "our DFT code", "energy_above_hull_meV_per_atom": 15, "magnetic_order": "antiferromagnetic"}, "notes_on_the_results": {"notes": ["There are imaginary modes at 2 of the 6 wavevectors that were calculated. The lowest calculated mode is 91i cm⁻¹ at M. It has 71% of its kinetic energy on O and 29% on Ca, and moves the atoms mostly perpendicular to c. O moves furthest. So the crystal would distort at 0 K, unless zero-point motion prevents it. Heat can make such a structure stable, which harmonic phonons can't show.", "The sums over the modes don't count as values, since they need every mode to be real. With every imaginary mode, which is 0.6% of all, taken as a real one of the same size, the sums over the zone give a mean frequency of 261 cm⁻¹, a zero-point energy of 48.5 meV per atom, and at 298 K an entropy of 26.7 and a heat capacity of 21.3 J/(K·mol of atoms).", "The forces are those of its calculated antiferromagnetic order at 0 K.", "The remaining notes are on the crystal's structure and ground state.", "Without a U, the gap in r²SCAN of a compound with moments on an open d shell can be several times too narrow."]}, "run_times": {"this_property": ["Our DFT code, r²SCAN single point, 65 runs (spin-polarised): from 34 s (32 atoms, 64 k-points) to 4.5 min (64 atoms, 32 k-points) on 16 vCPUs (AMD EPYC), summing to 2.5 h.", "Our DFT code, PBEsol+U single point (32 atoms, 32 k-points, spin-polarised): 52 s on 4 vCPUs (AMD EPYC).", "Our DFT code, PBEsol+U single point (32 atoms, 100 k-points, spin-polarised): 37 s on 16 vCPUs (AMD EPYC).", "Our DFT code, PBEsol+U relaxation (32 atoms, 32 k-points, spin-polarised, 6 steps): 29 s on 16 vCPUs (AMD EPYC).", "Our DFT code, PBEsol+U single point with band energies, 2 runs (32 atoms, 100 k-points, spin-polarised): 35 s (bands at 4 k-points) and 62 s (bands at 38 k-points) on 16 vCPUs (AMD EPYC).", "Our DFT code, PBEsol+U DFPT permittivity and Born charges with their ground state (32 atoms, 64 k-points, 384-point k-mesh for the field's response in a reduced basis, spin-polarised): 28 min on 32 vCPUs (Intel Xeon).", "phonopy, phonon spectrum and thermal properties from given force constants (16 atoms): 4 s on 4 vCPUs (AMD EPYC).", "phonopy, phonon density of states from given force constants (16 atoms): 2 s on 4 vCPUs (AMD EPYC).", "phonopy, phonon dispersion from given force constants (16 atoms): 2 s on 4 vCPUs (AMD EPYC).", "Together these used 56 vCPU-hours."]}}